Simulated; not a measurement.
{"formula": "ZrSe2", "space_group": "P-3m1", "property": "Bader charges", "method": {"name": "r²SCAN+rVV10, with Bader's analysis of the density", "program": "our DFT code", "known_error": "In our tests on over 100 crystals, our DFT code's and VASP's mean charges of an element differed by 0.01 e in the median, and by about 0.3 e at most, in perchlorates, where our DFT code's match a calculation with all the electrons."}, "notes": ["A Bader charge is not an oxidation state: in a salt it's usually smaller, and in an alloy it also counts how the atoms share the space.", "Our own script averages the atoms' charges, and gives any maximum of the density on a bond between two like atoms of a non-metal or metalloid to those atoms."], "caution": "The crystal's structure or ground state is in some doubt; see the notes after the results.", "structure": {"cell": {"a": 3.788, "c": 6.183}, "sites": [["Zr", "1a", 0, 0, 0], ["Se", "2d", "1/3", "2/3", 0.2537]], "relaxed_in": "r²SCAN+rVV10", "starting_structure": "a calculated one from the Materials Project"}, "values": {"mean_charges_e": {"Zr": 2.03, "Se": -1.02}, "mean_basin_volumes_Å3": {"Zr": 13.3, "Se": 31.8}}, "ground_state": {"method": "r²SCAN+rVV10", "program": "our DFT code", "energy_above_hull_meV_per_atom": 0, "magnetic_order": "none"}, "notes_on_the_results": {"notes": ["The remaining notes are on the crystal's structure and ground state.", "At its size, the gap in r²SCAN+rVV10 is typically 20 to 40% too narrow, by our tests, and can be under half the real one."]}, "run_times": {"this_property": ["Our DFT code, r²SCAN+rVV10 single point with Bader charges (3 atoms, 576 k-points): 4 s on 4 vCPUs (AMD EPYC)."]}}